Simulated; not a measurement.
{"formula": "Tb3WB7", "space_group": "Cmcm", "property": "electric field gradients and quadrupole couplings", "method": {"name": "r²SCAN", "program": "our DFT code", "known_error": "In our tests on 74 crystals, 83 quadrupole couplings of various elements lay typically 10% from the measured ones, and within 25% four times in five, though small ones can be far off."}, "notes": ["The gradients are for atoms at rest. Vzz is the tensor's principal value of largest size. A coupling is the size of eQVzz/h, for the isotope's tabulated quadrupole moment Q (Stone, IAEA, INDC(NDS)-0833, 2021). A site's number counts its element's sites in the structure's order.", "Spin–orbit coupling is left out, which can move the gradients at and beside W. In our tests it moved some heavy elements' by next to nothing, and Bi's in Bi₂Se₃ by over half.", "We haven't compared a gradient at W with measurement, so the known error doesn't cover it.", "In our tests on five metals of lanthanides with 4f in the core, each relaxed in both codes, our DFT code's and VASP's gradients at atoms other than the lanthanide and Pt differed by up to a quarter, and small ones and their asymmetries by more.", "Any hyperfine field from the 4f moments of Tb is left out.", "The remaining notes are on the crystal's structure and ground state.", "Tb is calculated as trivalent, with its 4f electrons held in the core, so their moment and levels are left out. Its PAW file is pslibrary's, regenerated with an added f projector that was set by agreement with VASP.", "The ground state's values with spin–orbit coupling are our DFT code's without it, plus the changes that VASP finds in r²SCAN, since our DFT code can't add it with our PAW files that hold 4f electrons in the core."], "caution": "Some of these results are doubtful; see the notes after them.", "structure": {"cell": {"a": 3.476, "b": 16.056, "c": 9.501}, "sites": [["Tb", "4c", 0, 0.2438, 0.25], ["Tb", "8f", 0, 0.1066, 0.5606], ["W", "4c", 0, 0.054, 0.25], ["B", "4c", 0, 0.4575, 0.25], ["B", "8f", 0, 0.2726, 0.5333], ["B", "8f", 0, 0.3653, 0.6474], ["B", "8f", 0, 0.4797, 0.5925]], "relaxed_in": "r²SCAN", "starting_structure": "a calculated one from the Materials Project"}, "values": {"sites": {"Tb1": {"Vzz_1e21_V_per_m2": null}, "Tb2": {"Vzz_1e21_V_per_m2": null}, "W": {"Vzz_1e21_V_per_m2": 22.2, "asymmetry": 0.09}, "B1": {"Vzz_1e21_V_per_m2": -0.08, "asymmetry": 0.96, "Vzz_axis": "along b", "isotope": "11B", "quadrupole_coupling_size_MHz": 0.075, "highest_NQR_line_MHz": 0.043}, "B2": {"Vzz_1e21_V_per_m2": 0.44, "asymmetry": 0.36, "Vzz_axis": "along a", "isotope": "11B", "quadrupole_coupling_size_MHz": 0.434, "highest_NQR_line_MHz": 0.222}, "B3": {"Vzz_1e21_V_per_m2": 0.55, "asymmetry": 0.61, "Vzz_axis": "at 88° to its shortest bond (to B)", "isotope": "11B", "quadrupole_coupling_size_MHz": 0.541, "highest_NQR_line_MHz": 0.287}, "B4": {"Vzz_1e21_V_per_m2": 0.3, "asymmetry": 0.74, "Vzz_axis": "towards a neighbouring B", "isotope": "11B", "quadrupole_coupling_size_MHz": 0.292, "highest_NQR_line_MHz": 0.158}}}, "ground_state": {"method": "r²SCAN", "program": "our DFT code", "energy_above_hull_meV_per_atom": 0, "magnetic_order_without_4f_moments": "none"}, "notes_on_the_results": {"notes": ["In 10²¹ V/m², Vzz comes out as +12.5 (asymmetry 0.40) at Tb1 and −8.08 (asymmetry 0.98) at Tb2. That isn't given as a value, since the 4f electrons are frozen as a round shell, which leaves out their own gradient.", "By Löwdin's projections, B2's p orbital along the axis of Vzz holds 0.79 electrons, and the two across it 0.88 each on average; B3's p orbital along the axis of Vzz holds 0.78 electrons, and the two across it 0.88 each on average; B4's p orbital along the axis of Vzz holds 0.81 electrons, and the two across it 0.88 each on average. These counts move charge from anions to cations, so they compare only between sites with like neighbours, and to about 0.03 electron. In our tests an imbalance of under 0.2 electron followed the gradient poorly.", "At W, a coarser mesh of k-points may change the gradient by up to a quarter, or by 0.04 × 10²¹ V/m² where it is small.", "Where the asymmetry is near 1, Vzz's sign and axis say little."]}, "run_times": {"this_property": ["Our DFT code, r²SCAN single point with electric field gradients, 2 runs (22 atoms): 12 s (360 k-points) and 21 s (800 k-points) on 16 vCPUs (AMD EPYC).", "Our DFT code, r²SCAN single point (22 atoms, 360 k-points): 18 s on 16 vCPUs (AMD EPYC).", "Together these used 14 vCPU-minutes."]}}